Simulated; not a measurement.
{"material": "amorphous Zr₀.₉Al₀.₁O₁.₉₅ on monolayer WSe₂", "family": "amorphous insulators on monolayer channels", "design": {"channel": "WSe2", "host": "Zr", "guest": "Al", "share": 0.1, "nitrogen": 0}, "what": "one cell of amorphous Zr₀.₉Al₀.₁O₁.₉₅", "formula": "Al4Zr31O68", "method": "Quenched from the melt with the learned potential PET-MAD, which also gave the vibrations, and relaxed with its cell in r²SCAN (our DFT code). The gap with vibrations is from one snapshot, so its difference from the gap at rest is noisy. A gap is at Γ. It passes over one filled level for every 20 anions, and up to as many empty ones that are spread over fewer than ten atoms. The optical permittivity is from r²SCAN in VASP.", "check_against_measurements": {"summary": "This method failed its check, against 20 barriers for holes by photoemission on MoS₂ and WS₂ of one or more layers. A change of insulator was 1.31 eV off (root mean square), where 0.5 was allowed and predicting no change gives 1.28. The values were 1.0 eV off, and the worst, one each of TiO₂ and ZnO, 2.5 eV. Three changes of channel on silica were 0.95 eV off, against 0.57. Six conduction edges by internal photoemission were from 0.4 eV too low to 1.4 eV too high. These figures are from before hydrogen was tethered to the anions in the melt. The channel's gap, which the barrier for electrons subtracts, is unchecked, as are the density, the permittivity and the bonds.", "properties": {}}, "caveats": ["By our own rule, a cell is partly crystallised if its cations' strongest Bragg peak is over half a perfect crystal's. Glassy ones have 0.15 to 0.4 of it, and some lie between.", "The hybrid's gaps of these glasses can miss those of real films by about 2 eV either way. Silica's is 9.9 eV against a measured 8.9 (Afanas'ev and Stesmans, 2000)."], "quench_ps": 14.1, "partly_crystallised": false, "density_g_cm3": 5.188, "optical_permittivity_zz": 4.362, "gap_ev": {"r2scan": 4.375, "hse06": 5.46, "dielectric_dependent_pbe0": 6.029, "dielectric_dependent_pbe0_with_vibrations": 5.649}, "cations": {"Al": {"anions_around": 4.75, "median_bond_angstrom": 1.783}, "Zr": {"anions_around": 6.645, "median_bond_angstrom": 2.126}}, "largest_force_left_ev_angstrom": 0.035, "structure_from_learned_potential": {"lattice_angstrom": [[10.897, 0.0, 0.0], [0.0, 10.897, 0.0], [0.0, 0.0, 10.897]], "sites_fractional": [["O", 0.1437, 0.1008, 0.5287], ["Zr", 0.235, 0.9842, 0.9157], ["Zr", 0.5048, 0.9278, 0.6206], ["O", 0.2434, 0.5676, 0.4537], ["Zr", 0.366, 0.9622, 0.2058], ["O", 0.1167, 0.3207, 0.602], ["O", 0.7251, 0.2807, 0.5039], ["Zr", 0.2553, 0.4581, 0.6303], ["O", 0.3652, 0.4225, 0.7898], ["O", 0.7797, 0.8721, 0.9848], ["Zr", 0.7356, 0.2175, 0.039], ["O", 0.6555, 0.5613, 0.8519], ["O", 0.8533, 0.3618, 0.7234], ["O", 0.0468, 0.6053, 0.2711], ["Zr", 0.731, 0.1977, 0.6745], ["Zr", 0.1038, 0.7419, 0.7675], ["O", 0.2505, 0.6281, 0.707], ["O", 0.1045, 0.4291, 0.11], ["Zr", 0.2113, 0.5116, 0.2769], ["O", 0.2512, 0.055, 0.3166], ["O", 0.8378, 0.5313, 0.1604], ["Zr", 0.6498, 0.1482, 0.3802], ["O", 0.4191, 0.569, 0.2721], ["O", 0.6512, 0.4969, 0.3482], ["O", 0.5034, 0.829, 0.2145], ["O", 0.8176, 0.9042, 0.5489], ["O", 0.6785, 0.2667, 0.2227], ["O", 0.3683, 0.0458, 0.5376], ["O", 0.9846, 0.6248, 0.6907], ["O", 0.5988, 0.3416, 0.7065], ["Zr", 0.0082, 0.5867, 0.068], ["Zr", 0.6457, 0.7673, 0.8693], ["Zr", 0.2712, 0.154, 0.6618], ["O", 0.2749, 0.8299, 0.8239], ["O", 0.6186, 0.0789, 0.5625], ["O", 0.4894, 0.0735, 0.3202], ["O", 0.9097, 0.1318, 0.6834], ["Zr", 0.7419, 0.7424, 0.5474], ["O", 0.0056, 0.2194, 0.2453], ["Zr", 0.5303, 0.4194, 0.8729], ["O", 0.627, 0.6764, 0.0572], ["O", 0.3011, 0.8138, 0.3351], ["O", 0.5134, 0.7587, 0.7323], ["O", 0.7705, 0.7366, 0.7306], ["O", 0.1104, 0.8861, 0.6406], ["Zr", 0.8331, 0.5471, 0.7474], ["Al", 0.3799, 0.2447, 0.0463], ["O", 0.05, 0.879, 0.4241], ["O", 0.5266, 0.8716, 0.9762], ["Zr", 0.0158, 0.2807, 0.7712], ["Zr", 0.5416, 0.4006, 0.216], ["O", 0.1376, 0.4164, 0.8015], ["Zr", 0.6703, 0.8849, 0.1459], ["Zr", 0.9558, 0.9329, 0.0297], ["O", 0.8683, 0.5768, 0.9364], ["Zr", 0.9698, 0.992, 0.5692], ["O", 0.3489, 0.8107, 0.5677], ["O", 0.2551, 0.5984, 0.1145], ["Zr", 0.5948, 0.4226, 0.5335], ["Zr", 0.3561, 0.2036, 0.3844], ["O", 0.7871, 0.7889, 0.2411], ["O", 0.7459, 0.0278, 0.2822], ["O", 0.9815, 0.9549, 0.2167], ["O", 0.7064, 0.1658, 0.8614], ["Zr", 0.8361, 0.5197, 0.3458], ["Zr", 0.4122, 0.7018, 0.0919], ["O", 0.4513, 0.54, 0.5581], ["O", 0.4254, 0.4277, 0.0419], ["Al", 0.37, 0.7104, 0.7787], ["O", 0.8773, 0.1119, 0.0894], ["Zr", 0.0486, 0.257, 0.4292], ["Zr", 0.2254, 0.9194, 0.4712], ["O", 0.0566, 0.8859, 0.8838], ["Al", 0.9023, 0.0857, 0.2615], ["Zr", 0.542, 0.0505, 0.9059], ["Zr", 0.2496, 0.4795, 0.9468], ["O", 0.2347, 0.2845, 0.9927], ["O", 0.1487, 0.1323, 0.7987], ["O", 0.3678, 0.0734, 0.0392], ["O", 0.5149, 0.3106, 0.3948], ["Zr", 0.4083, 0.6808, 0.4383], ["O", 0.0014, 0.7658, 0.1013], ["O", 0.6307, 0.0671, 0.0724], ["Zr", 0.9644, 0.7842, 0.2909], ["O", 0.1106, 0.0581, 0.0363], ["O", 0.5038, 0.2392, 0.939], ["O", 0.9452, 0.4021, 0.4211], ["O", 0.2096, 0.3295, 0.3491], ["Al", 0.7339, 0.5535, 0.0291], ["O", 0.9214, 0.1134, 0.4265], ["O", 0.6217, 0.953, 0.768], ["O", 0.9434, 0.287, 0.9468], ["O", 0.8714, 0.6784, 0.4291], ["O", 0.5719, 0.7941, 0.4913], ["O", 0.296, 0.8489, 0.074], ["O", 0.3841, 0.0491, 0.7819], ["Zr", 0.0655, 0.2374, 0.0722], ["O", 0.4012, 0.6265, 0.9163], ["O", 0.3498, 0.2933, 0.5686], ["O", 0.6622, 0.406, 0.0368], ["O", 0.4004, 0.2711, 0.2057], ["O", 0.7309, 0.5467, 0.578], ["O", 0.1182, 0.62, 0.9213]]}, "structure_after_r2scan": {"lattice_angstrom": [[11.19, -0.352, -0.152], [-0.352, 10.418, 0.06], [-0.152, 0.06, 11.062]], "sites_fractional": [["O", 0.146, 0.0965, 0.5239], ["Zr", 0.2359, 0.9377, 0.9511], ["Zr", 0.5077, 0.9332, 0.6044], ["O", 0.2325, 0.5825, 0.4418], ["Zr", 0.3875, 0.9479, 0.2254], ["O", 0.0652, 0.3526, 0.5714], ["O", 0.7329, 0.3309, 0.4837], ["Zr", 0.2407, 0.4529, 0.5814], ["O", 0.4099, 0.402, 0.8455], ["O", 0.765, 0.9173, 0.9651], ["Zr", 0.7281, 0.2108, 0.0816], ["O", 0.6516, 0.5657, 0.8608], ["O", 0.8265, 0.3586, 0.7417], ["O", 0.0864, 0.6332, 0.232], ["Zr", 0.7088, 0.1797, 0.7056], ["Zr", 0.1064, 0.725, 0.76], ["O", 0.2502, 0.5939, 0.7143], ["O", 0.0841, 0.4109, 0.1451], ["Zr", 0.2131, 0.5094, 0.2585], ["O", 0.2637, 0.0472, 0.3234], ["O", 0.8343, 0.5581, 0.1757], ["Zr", 0.6539, 0.1786, 0.3856], ["O", 0.4015, 0.5752, 0.2812], ["O", 0.6268, 0.5446, 0.3786], ["O", 0.5172, 0.8181, 0.2033], ["O", 0.8396, 0.8753, 0.554], ["O", 0.6763, 0.3287, 0.2405], ["O", 0.3653, 0.0461, 0.5595], ["O", 0.9919, 0.5793, 0.7068], ["O", 0.589, 0.3256, 0.7003], ["Zr", 0.0118, 0.5689, 0.0517], ["Zr", 0.6547, 0.7741, 0.8616], ["Zr", 0.2539, 0.1589, 0.6954], ["O", 0.2715, 0.8249, 0.8092], ["O", 0.6383, 0.0836, 0.5476], ["O", 0.4955, 0.0787, 0.3321], ["O", 0.8761, 0.1275, 0.6907], ["Zr", 0.7409, 0.7395, 0.4766], ["O", 0.0339, 0.1666, 0.24], ["Zr", 0.5766, 0.3796, 0.8835], ["O", 0.6713, 0.7124, 0.0483], ["O", 0.3171, 0.8177, 0.3485], ["O", 0.5215, 0.7745, 0.7252], ["O", 0.7997, 0.7566, 0.7721], ["O", 0.0987, 0.8592, 0.6169], ["Zr", 0.825, 0.5631, 0.7592], ["Al", 0.3652, 0.2299, 0.0769], ["O", 0.0552, 0.8735, 0.3734], ["O", 0.5119, 0.8653, 0.9602], ["Zr", 0.0004, 0.2963, 0.7433], ["Zr", 0.5207, 0.4341, 0.2471], ["O", 0.1973, 0.3428, 0.7534], ["Zr", 0.6867, 0.8787, 0.1439], ["Zr", 0.9441, 0.933, 0.9983], ["O", 0.8659, 0.5728, 0.9438], ["Zr", 0.9755, 0.0016, 0.5953], ["O", 0.3473, 0.7956, 0.5802], ["O", 0.2924, 0.5382, 0.0863], ["Zr", 0.5906, 0.44, 0.5504], ["Zr", 0.3538, 0.1973, 0.4063], ["O", 0.7574, 0.802, 0.3014], ["O", 0.7635, 0.1089, 0.2591], ["O", 0.8962, 0.9342, 0.1816], ["O", 0.6687, 0.1883, 0.8881], ["Zr", 0.8063, 0.4687, 0.3405], ["Zr", 0.4319, 0.6823, 0.0688], ["O", 0.4338, 0.532, 0.5592], ["O", 0.5483, 0.5146, 0.0879], ["Al", 0.3709, 0.7166, 0.7493], ["O", 0.8887, 0.1512, 0.0353], ["Zr", 0.0546, 0.2503, 0.4121], ["Zr", 0.2131, 0.9107, 0.4693], ["O", 0.058, 0.8642, 0.8742], ["Al", 0.9115, 0.063, 0.281], ["Zr", 0.5179, 0.0546, 0.927], ["Zr", 0.2608, 0.4688, 0.9031], ["O", 0.241, 0.2885, 0.005], ["O", 0.086, 0.1162, 0.7454], ["O", 0.3576, 0.0595, 0.0704], ["O", 0.513, 0.3115, 0.4182], ["Zr", 0.4125, 0.6815, 0.4392], ["O", 0.9778, 0.7612, 0.0787], ["O", 0.6114, 0.0501, 0.0939], ["Zr", 0.9516, 0.7565, 0.2696], ["O", 0.1058, 0.046, 0.0242], ["O", 0.5049, 0.2475, 0.0112], ["O", 0.9473, 0.3752, 0.3481], ["O", 0.2191, 0.3387, 0.3753], ["Al", 0.7322, 0.5558, 0.0404], ["O", 0.9244, 0.0969, 0.439], ["O", 0.5891, 0.0126, 0.7581], ["O", 0.0252, 0.3526, 0.9157], ["O", 0.8799, 0.6357, 0.411], ["O", 0.5664, 0.8047, 0.4809], ["O", 0.2984, 0.8212, 0.0845], ["O", 0.3435, 0.0736, 0.8369], ["Zr", 0.0644, 0.2363, 0.0607], ["O", 0.3952, 0.6387, 0.8975], ["O", 0.331, 0.2884, 0.5751], ["O", 0.7231, 0.3871, 0.0135], ["O", 0.3835, 0.2936, 0.2229], ["O", 0.7144, 0.5812, 0.6006], ["O", 0.1268, 0.6099, 0.9205]]}, "run_times": ["r²SCAN and HSE06 on the channel in our DFT code, 2 runs (3 to 12 atoms): 24 to 45 s each on 16 vCPUs (AMD EPYC, Intel Xeon).", "melt, quench and vibrations of the glass with PET-MAD, 6 runs (103 atoms): 2,084 to 2,220 s each on 4 vCPUs (AMD EPYC).", "r²SCAN relaxation of the glass in our DFT code, 6 runs (103 atoms): 127 to 911 s each on 16 vCPUs (AMD EPYC, Intel Xeon).", "levels of the glass in our DFT code, once with HSE06 and twice with dielectric-dependent PBE0, 6 runs (103 atoms): 203 to 425 s each on 16 vCPUs (AMD EPYC, Intel Xeon).", "melt and quench of the film with PET-MAD, 16 runs (130 atoms): 946 to 2,653 s each on 4 vCPUs (AMD EPYC, Intel Xeon).", "relaxation of the sheet on the film with PET-MAD and D3, 16 runs (166 atoms): 270 to 628 s each on 4 vCPUs (AMD EPYC, Intel Xeon).", "r²SCAN+rVV10 relaxation of the stack in our DFT code, 16 runs (166 atoms): 73 to 210 s each on 16 vCPUs (AMD EPYC, Intel Xeon)."]}